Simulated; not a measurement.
{"formula": "Mg6Zn5Ga", "space_group": "Cmmm", "property": "electric field gradients and quadrupole couplings", "method": {"name": "r²SCAN", "program": "dft", "known_error": "In our tests on 74 crystals, 83 quadrupole couplings of various elements lay typically 10% from the measured ones, and within 25% four times in five, though small ones can be far off."}, "notes": ["The gradients are for atoms at rest. Vzz is the tensor's principal value of largest size. A coupling is the size of eQVzz/h, for the isotope's tabulated quadrupole moment Q (Stone, IAEA, INDC(NDS)-0833, 2021). A site's number counts its element's sites in the structure's order."], "caution": "Some of these results are doubtful; see the notes after them.", "values": {"sites": {"Mg1": {"Vzz_1e21_V_per_m2": -0.09, "asymmetry": 0.61, "isotope": "25Mg", "quadrupole_coupling_size_MHz": 0.423, "highest_NQR_line_MHz": 0.119}, "Mg2": {"Vzz_1e21_V_per_m2": 0.09, "asymmetry": 0.47, "isotope": "25Mg", "quadrupole_coupling_size_MHz": 0.456, "highest_NQR_line_MHz": 0.132}, "Zn1": {"Vzz_1e21_V_per_m2": 0.93, "asymmetry": 0.14, "isotope": "67Zn", "quadrupole_coupling_size_MHz": 2.74, "highest_NQR_line_MHz": 0.818}, "Zn2": {"Vzz_1e21_V_per_m2": null}, "Zn3": {"Vzz_1e21_V_per_m2": null}, "Ga": {"Vzz_1e21_V_per_m2": 0.47, "asymmetry": 0.11, "Vzz_axis": "along b", "isotope": "69Ga", "quadrupole_coupling_size_MHz": 1.96, "highest_NQR_line_MHz": 0.981}}}, "structure": {"cell": {"a": 4.598, "b": 13.807, "c": 6.645}, "sites": [["Mg", "4k", 0, 0, 0.2484], ["Mg", "8n", 0, 0.3323, 0.2471], ["Zn", "2b", 0.5, 0, 0], ["Zn", "4i", 0, 0.1657, 0], ["Zn", "4j", 0, 0.1688, 0.5], ["Ga", "2c", 0.5, 0, 0.5]], "relaxed_in": "r²SCAN", "starting_structure": "a calculated one from the Alexandria database"}, "ground_state": {"method": "r²SCAN", "program": "dft", "energy_above_hull_meV_per_atom": 69, "magnetic_order": "none"}, "notes_on_the_results": {"notes": ["In 10²¹ V/m², Vzz comes out as +0.14 (asymmetry 0.84) at Zn2 and −0.1 (asymmetry 0.87) at Zn3. That isn't given as a value, since it changes much with the k-points.", "At Ga, a coarser mesh of k-points changes the gradient by 17%.", "By Löwdin's projections, Ga's p orbital along the axis of Vzz holds 1.23 electrons, and the two across it 1.23 each on average. These counts move charge from anions to cations, so they compare only between sites with like neighbours, and to about 0.03 electron. In our tests an imbalance of under 0.2 electron followed the gradient poorly.", "At Mg1, Mg2 and Zn1, a coarser mesh of k-points may change the gradient by up to a quarter, or by 0.04 × 10²¹ V/m² where it is small.", "Where the asymmetry is near 1, Vzz's sign and axis say little."]}, "run_times": {"this_property": ["r²SCAN single point with electric field gradients, 2 runs (12 atoms): 10 s (432 k-points) and 15 s (900 k-points) on 16 vCPUs (AMD EPYC).", "r²SCAN single point (12 atoms, 432 k-points): 13 s on 16 vCPUs (AMD EPYC).", "Together these used 10 vCPU-minutes."]}}